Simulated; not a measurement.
{"formula": "LiTiO(AsO4)", "space_group": "Pnma", "property": "electric field gradients and quadrupole couplings", "method": {"name": "r²SCAN", "program": "dft", "known_error": "In our tests on 74 crystals, 83 quadrupole couplings of various elements lay typically 10% from the measured ones, and within 25% four times in five, though small ones can be far off."}, "notes": ["The gradients are for atoms at rest. Vzz is the tensor's principal value of largest size. A coupling is the size of eQVzz/h, for the isotope's tabulated quadrupole moment Q (Stone, IAEA, INDC(NDS)-0833, 2021). A site's number counts its element's sites in the structure's order.", "The remaining notes are on the crystal's structure and ground state.", "In a wide-gap oxide of Ti, V, Nb, Ta, Mo or W, the gap in r²SCAN is typically 0 to 15% below the measured edge of absorption, by our tests."], "structure": {"cell": {"a": 7.506, "b": 6.589, "c": 7.46}, "sites": [["Li", "4a", 0, 0, 0], ["Ti", "4c", 0.1641, 0.25, 0.2756], ["As", "4c", 0.3734, 0.25, 0.8694], ["O", "4c", 0.0627, 0.25, 0.5099], ["O", "4c", 0.1888, 0.25, 0.9993], ["O", "4c", 0.3845, 0.25, 0.3348], ["O", "8d", 0.126, 0.5459, 0.2352]], "relaxed_in": "r²SCAN", "starting_structure": "a calculated one from the Materials Project"}, "values": {"sites": {"Li": {"Vzz_1e21_V_per_m2": -0.106, "asymmetry": 0.27, "isotope": "7Li", "quadrupole_coupling_size_MHz": 0.103, "highest_NQR_line_MHz": 0.052}, "Ti": {"Vzz_1e21_V_per_m2": -4.39, "asymmetry": 0.05, "isotope": "49Ti", "quadrupole_coupling_size_MHz": 26.2, "highest_NQR_line_MHz": 5.62}, "As": {"Vzz_1e21_V_per_m2": 1.17, "asymmetry": 0.71, "Vzz_axis": "at 80° to its shortest bond (to O)", "isotope": "75As", "quadrupole_coupling_size_MHz": 8.83, "highest_NQR_line_MHz": 4.78}, "O1": {"Vzz_1e21_V_per_m2": 12.5, "asymmetry": 0.05, "isotope": "17O", "quadrupole_coupling_size_MHz": 7.74, "highest_NQR_line_MHz": 2.32}, "O2": {"Vzz_1e21_V_per_m2": 12.8, "asymmetry": 0.13, "isotope": "17O", "quadrupole_coupling_size_MHz": 7.94, "highest_NQR_line_MHz": 2.37}, "O3": {"Vzz_1e21_V_per_m2": -0.76, "asymmetry": 0.58, "isotope": "17O", "quadrupole_coupling_size_MHz": 0.467, "highest_NQR_line_MHz": 0.133}, "O4": {"Vzz_1e21_V_per_m2": 13.2, "asymmetry": 0.27, "isotope": "17O", "quadrupole_coupling_size_MHz": 8.18, "highest_NQR_line_MHz": 2.42}}}, "ground_state": {"method": "r²SCAN", "program": "dft", "energy_above_hull_meV_per_atom": 0, "magnetic_order": "none"}, "notes_on_the_results": {"notes": ["By Löwdin's projections, As's p orbital along the axis of Vzz holds 0.65 electrons, and the two across it 0.66 each on average. These counts move charge from anions to cations, so they compare only between sites with like neighbours, and to about 0.03 electron. In our tests an imbalance of under 0.2 electron followed the gradient poorly."]}, "run_times": {"this_property": ["r²SCAN single point with electric field gradients (32 atoms, 120 k-points): 13 s on 16 vCPUs (AMD EPYC).", "r²SCAN single point (32 atoms, 120 k-points): 16 s on 16 vCPUs (AMD EPYC).", "Together these used 7.7 vCPU-minutes."]}}